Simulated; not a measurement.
{"formula": "W2MoSe6", "space_group": "P-6m2", "property": "band gap", "method": {"name": "HSE06, without phonons or spin–orbit coupling, but for the values that name the coupling", "program": "dft", "known_error": "In our tests on 150 semiconductors to which it gave 1 to 4 eV, HSE06 missed the measured gap by 0.3 eV on average, and was up to about 1 eV too narrow in ionic ones."}, "notes": ["The change that spin–orbit coupling makes to the gap is from HSE06 made self-consistent with it.", "In our tests on 16 gaps under 4 eV, HSE06 with the coupling was 0.2 eV narrower than measured on average, and it can be 1 eV narrower in an ionic crystal."], "structure": {"cell": {"a": 3.301, "c": 20.302}, "sites": [["W", "2g", 0, 0, 0.3232], ["Mo", "1c", "1/3", "2/3", 0], ["Se", "2g", 0, 0, 0.0817], ["Se", "2h", "1/3", "2/3", 0.2412], ["Se", "2h", "1/3", "2/3", 0.4052]], "relaxed_in": "r²SCAN+rVV10", "starting_structure": "a calculated one from the Alexandria database"}, "values": {"band_gap_eV": 1.53, "gap_type": "indirect", "valence_top_at": "A", "conduction_bottom_at": "K", "least_direct_gap_eV": 1.68, "least_direct_gap_at": "H", "band_gap_with_spin_orbit_eV": 1.34, "gap_type_with_spin_orbit": "direct, or nearly so", "least_direct_gap_with_spin_orbit_eV": 1.34}, "ground_state": {"method": "r²SCAN+rVV10", "program": "dft", "energy_above_hull_meV_per_atom": 11, "band_gap_eV": 1.13, "band_gap_with_spin_orbit_eV": 1.05, "magnetic_order": "none"}, "notes_on_the_results": {"notes": ["The remaining notes are on the crystal's structure and ground state.", "The crystal lies 11 meV per atom above another structure of this formula, one from our own calculations in space group Cmcm."]}, "run_times": {"this_property": ["HSE06 single point with band energies, 2 runs (9 atoms): 16 s (25 k-points, bands at 4 k-points) and 45 s (128 k-points, bands at 3 k-points) on 16 vCPUs (AMD EPYC).", "HSE06+SOC single point with band energies (9 atoms, 25 k-points, bands at 4 k-points): 2.0 min on 16 vCPUs (AMD EPYC).", "Together these used 48 vCPU-minutes."]}}